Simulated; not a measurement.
{"formula": "WO3", "space_group": "P2_1/c", "property": "lattice thermal conductivity", "of": {"temperature_K": 600}, "method": {"name": "the phonons' Boltzmann equation with three-phonon, four-phonon and isotope scattering, and wave-like tunnelling between branches, on forces from r²SCAN", "program": "The DFT code, phono3py 4.13 and FourPhonon 1.3, with our own scripts for the force constants", "known_error": "In our test of r²SCAN near 300 K on 7 crystals with such strongly damped phonons, it was typically a factor of 1.4 from the measured value, and mostly too low."}, "notes": ["The conductivity is a mean over directions, for the perfect lattice as it is at 0 K, whether or not that survives to this temperature.", "The force constants were fitted to the forces in 70 randomly displaced supercells, with Born charges found by perturbation theory with r²SCAN.", "The strongest bonds set the cubic forces' share, which says little of a loosely held atom.", "The carriers' medians are weighted by the heat that each mode carries, and that of the free path needn't be the product of the other two. These medians follow whichever modes still carry the heat, so more scattering can raise them.", "Branches are counted from the lowest at each wavevector.", "The phonons' mesh has 175 wavevectors, and a listed mode's share of the heat is that of all its equivalent wavevectors together. The modes nearest Γ also stand for the longer waves that the mesh misses, so their shares, and those of the lowest frequencies, depend on the mesh. The four-phonon rates are sampled at random, so the lifetime and share of a mode that is scattered mostly that way can be far off.", "Tunnelling between branches is in the conductivity, and is left out of the shares of the heat and of the medians. Tunnelling isn't calculated again for any figure in grains, with one isotope or without four-phonon scattering.", "The grains' walls are taken to scatter every phonon.", "Wavevectors q are in the reciprocal axes of the conventional cell.", "The values leave out spin–orbit coupling.", "The remaining notes are on the crystal's structure and ground state.", "The gap in r²SCAN is typically 20 to 30% too narrow, by our tests."], "caution": "Some of these results are doubtful; see the notes after them.", "structure": {"cell": {"a": 7.341, "b": 7.554, "c": 10.603, "beta": 133.12}, "sites": [["W", "4e", 0.0331, 0.0301, 0.2807], ["W", "4e", 0.4688, 0.5255, 0.7168], ["O", "4e", 0.0229, 0.2406, 0.7353], ["O", "4e", 0.2134, 0.0106, 0.9951], ["O", "4e", 0.2238, 0.0355, 0.5055], ["O", "4e", 0.2787, 0.5339, 0.2787], ["O", "4e", 0.2801, 0.5336, 0.7807], ["O", "4e", 0.5026, 0.7405, 0.2206]], "relaxed_in": "r²SCAN", "starting_structure": "a measured one from the Crystallography Open Database"}, "values": {"conductivity_W_per_m_K": 3.9, "conductivity_by_axis_W_per_m_K": {"a": 5.4, "b": 3.4, "c": 4.0}, "principal_conductivities_W_per_m_K": [3.0, 3.4, 5.4], "isotopically_pure_conductivity_W_per_m_K": 3.9, "conductivity_in_100_nm_grains_W_per_m_K": 3.6, "lattice_thermal_diffusivity_mm2_per_s": 1.4, "isochoric_heat_capacity_MJ_per_m3_K": 2.79, "heat_carriers": {"median_free_path_nm": 5.4, "median_speed_km_per_s": 2.8, "median_lifetime_ps": 1.7, "percent_of_heat_capacity_that_carries_half_the_heat": 4.0}, "frequency_below_which_heat_is_carried_cm-1": {"50%": 83, "90%": 391}, "percent_of_heat_by_frequency_cm-1": {"0 to 100": 60, "100 to 200": 19, "200 to 300": 6, "300 to 400": 6, "400 to 500": 1, "500 to 600": 0, "600 to 700": 4, "over 700": 4}, "percent_of_heat_by_branch": {"1": 14, "2": 14, "3": 10, "4": 5, "5": 6, "6": 6, "7 to 96": 46}, "modes_that_carry_the_most_heat": [{"branch": 2, "at": "q = (0, 0, 1/5)", "equivalent_wavevectors": 2, "frequency_cm-1": 24, "speed_km_per_s": 2.7, "lifetime_ps": 29, "percent_of_heat": 1.6}, {"branch": 2, "at": "q = (1/7, 0, −1/5)", "equivalent_wavevectors": 2, "frequency_cm-1": 20, "speed_km_per_s": 2.8, "lifetime_ps": 33, "percent_of_heat": 1.5}, {"branch": 1, "at": "q = (1/7, 0, 0)", "equivalent_wavevectors": 2, "frequency_cm-1": 26, "speed_km_per_s": 2.9, "lifetime_ps": 23, "percent_of_heat": 1.4}, {"branch": 2, "at": "q = (0, 1/5, 0)", "equivalent_wavevectors": 2, "frequency_cm-1": 25, "speed_km_per_s": 2.5, "lifetime_ps": 22, "percent_of_heat": 1.1}, {"branch": 3, "at": "q = (1/7, 1/5, −1/5)", "equivalent_wavevectors": 4, "frequency_cm-1": 46, "speed_km_per_s": 4.0, "lifetime_ps": 4.2, "percent_of_heat": 0.9}, {"branch": 1, "at": "q = (0, 1/5, 0)", "equivalent_wavevectors": 2, "frequency_cm-1": 23, "speed_km_per_s": 2.5, "lifetime_ps": 15, "percent_of_heat": 0.8}, {"branch": 1, "at": "q = (1/7, 1/5, −1/5)", "equivalent_wavevectors": 4, "frequency_cm-1": 30, "speed_km_per_s": 2.8, "lifetime_ps": 7.5, "percent_of_heat": 0.8}, {"branch": 3, "at": "q = (1/7, 1/5, 0)", "equivalent_wavevectors": 4, "frequency_cm-1": 56, "speed_km_per_s": 4.1, "lifetime_ps": 3.4, "percent_of_heat": 0.8}], "heat_capacity_weighted_anharmonic_linewidth_percent_of_frequency": 4.1, "cubic_forces_at_classical_thermal_displacements_percent_of_harmonic": 18, "four_phonon_percent_of_heat_carrying_phonons_scattering": 17, "tunnelling_percent_of_conductivity": 27}, "ground_state": {"method": "r²SCAN", "program": "dft", "energy_above_hull_meV_per_atom": 0, "magnetic_order": "none"}, "notes_on_the_results": {"notes": ["The direction of the lowest principal value lies 2° from the normal to a and b.", "The conductivity would be 17% higher without four-phonon scattering, and 3% lower in the relaxation-time approximation.", "Our own correction for the longest sound waves, which phono3py's mesh samples poorly, gives 5% of the conductivity.", "At 600 K its phonons are strongly damped. Heat then also shifts their frequencies, which is left out, and can change the value by a third or more.", "A separate calculation of its harmonic spectrum, by frozen waves, found no imaginary mode at its own wavevectors."]}, "run_times": {"this_property": ["Drawing of randomly displaced supercells: 3 s on 4 vCPUs (AMD EPYC).", "r²SCAN single point, 74 runs: from 9 s (96 atoms, 4 k-points) to 36 s (160 atoms, 4 k-points) on 16 vCPUs (AMD EPYC), summing to 23 min.", "r²SCAN DFPT permittivity and Born charges with their ground state (32 atoms, 36 k-points, 36-point k-mesh for the density and further k-points of its own for the field's response): 2.5 min on 16 vCPUs (AMD EPYC).", "phono3py and FourPhonon, phonon Boltzmann transport with three-phonon scattering and randomly sampled four-phonon processes, after a fit of force constants to given forces (32 atoms, 175 three-phonon q-points): 9.1 min on 16 vCPUs (AMD EPYC).", "Together these used 9.3 vCPU-hours."]}}